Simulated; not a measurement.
{"fragment": "CH3NC(CH3)NCH", "formula": "C4H7N2", "face": "NiAl(100)", "about": "Part of a network of reactions for the thermal atomic layer deposition of NiAl on itself. The slab was cut from the crystal at rev-vdW-DF2's lattice (a = 2.881 Å), and is 8.6 Å thick, with its lowest 57% of atoms held and Al outermost. In rev-vdW-DF2 its surface energy is 26% above that of the lowest face that was tried, (110), at chemical potentials midway between those of the film's equilibria with its two neighbouring solids. In rev-vdW-DF2's tests of this slab with Cl, CO and an adatom, a finer k-mesh than the energies' moved an energy of adsorption by up to 0.02 eV (1.4%), a wider cell (where the site was the same) by 0.007 eV (0.4%), and more held layers by 0.03 eV (1.9%), where the percentages are of those energies' mean size.", "method": "Plane-wave PAW DFT. rev-vdW-DF2 made the structures and vibrations, from starts that learned potentials proposed, and r²SCAN+rVV10, optB88-vdW and RPBE are single points on those structures. optB88-vdW is close kin to rev-vdW-DF2, so their agreement shows little, and RPBE has no dispersion, so it binds large fragments too weakly. A star marks what is adsorbed. Each fragment is alone in its cell on a clean face, where a film that grows is crowded and rough. Energies are electronic, with no zero-point energy unless they say so. The slab is Al48Ni36, with its lowest 48 atoms held, in a cell of 1.00 nm² by 27.5 Å, with a dipole correction. Its k-mesh is 2×2 shifted for structures and 3×3 shifted for energies, which are extrapolated from a Gaussian smearing of 0.2 eV. Each energy had a search for lower electronic states. rev-vdW-DF2's also tested for a magnet, and the other methods have spin only where it found one. Free molecules and solids were relaxed in rev-vdW-DF2 too, in cells and meshes of their own, and each method has one cutoff for them and the slab. Atoms count as bonded within 1.22 times the sum of their covalent radii plus 0.1 Å, and hollows of different stacking aren't told apart. Wavenumbers are with the slab held still, so by the reduced mass the stretch of a bond to one of its atoms is too low, by up to about half where that atom is much the lighter.", "search": "The learned potential PET-MAD relaxed 112 starts, which were made by docking it at random sites. It then tried 96 changes to the lowest. Another learned potential relaxed 144 more starts. DFT relaxed 5 of the proposed structures.", "known_errors": ["Against 9 binding energies of H, O and small molecules on Ru, Rh and Ir, derived from measurements, the mean absolute error was 0.33 eV (29% of the mean size) in rev-vdW-DF2, 0.49 (43%) in r²SCAN+rVV10, 0.33 (29%) in optB88-vdW and 0.29 (25%) in RPBE. In rev-vdW-DF2, all of them were too strong. RPBE's error is mostly that of NH₃ and two alkanes, which it binds too weakly or not at all. In rev-vdW-DF2, 7 differences between them of over 0.2 eV (0.61 on average) were 25% off, and 100% had the right sign. So rev-vdW-DF2 missed our pass mark (0.2 eV and 25%, with differences under 50% off and 85% right in sign). Trends between faces are barely tested. No measured case had a halogen, a precursor or a large ligand, or was on Mo or a compound.", "A random 75 early fragments were searched again, about three times as hard and from another seed. In rev-vdW-DF2 that found a state over 0.1 eV lower (3% of a mean formation energy) in 6 of them, by at most 0.8 eV. The larger ones among them had had about 50 to 65 starts on PET-MAD, where later ones have 112."], "formation_energy_eV": {"reaction": "4 CH4(g) + 2 NH3(g) → CH3NC(CH3)NCH* + 7.5 H2(g)", "rev-vdW-DF2": 2.89, "r²SCAN+rVV10": 3.48, "optB88-vdW": 2.66, "RPBE": 4.72, "range": "2.06 eV, 60% of their mean size (0.82 eV without RPBE)", "signs": "agree"}, "in_rev-vdW-DF2": {"bonded": "C to 2 Al; N to 2 Al; N to 1 Al", "bonds_to_the_slab_Å": {"C1–Al(s)": [2.01, 2.07], "N3–Al(s)": [1.97, 2.28], "N9–Al(s)": [2.0]}, "own_bonds_Å": {"C1–N3": 1.5, "N3–C4": 1.38, "C4–C5": 1.49, "C4–N9": 1.31, "N9–C10": 1.46}, "bader_charge_e": -2.31, "bader_charges_e": {"C1": -0.97, "N3": -1.47, "C4": 1.0, "C5": 0.01, "N9": -1.36, "C10": 0.32}, "work_function_eV": {"clean": 4.22, "with_it": 3.16}, "largest_move_of_a_slab_atom_Å": 0.24, "poses_and_their_eV_above_it_on_the_structures_mesh": [["C to 2 Al; N to 2 Al; N to 1 Al", 0.0], ["C to 2 Al; N to 2 Al; N to 1 Al", 0.08], ["C to 2 Al; N to 1 Al (×2)", 0.09], ["C to 2 Al; N to 2 Al (×2); C to 1 Al", 0.27]], "structure_Å": "C1 0.00 0.00 1.44; H2 -0.39 0.19 2.46; N3 1.23 -0.87 1.46; C4 2.08 -0.66 2.52; C5 1.69 -0.93 3.94; H6 2.38 -1.68 4.37; H7 1.78 -0.02 4.56; H8 0.67 -1.31 3.99; N9 3.23 -0.17 2.14; C10 4.32 0.07 3.08; H11 5.15 0.56 2.55; H12 4.70 -0.88 3.50; H13 3.99 0.72 3.91; Al(s) 0.34 1.55 0.11; Al(s) -1.23 -0.68 0.01; Al(s) 2.90 0.01 0.17; Al(s) 1.25 -2.23 0.03"}, "run_times": ["a search for a fragment's poses with the learned potential PET-MAD (97 atoms): 783 s on 16 vCPUs (AMD EPYC).", "relaxations with a learned potential, and not DFT (97 atoms): 21 s on one shared H100.", "rev-vdW-DF2 relaxation of a slab, 6 runs (84 to 97 atoms): 53 to 396 s each on 16 vCPUs (AMD EPYC, Intel Xeon).", "rev-vdW-DF2 single point on a slab, with a search for lower electronic states, 4 runs (84 to 97 atoms): 37 to 326 s each on 16 vCPUs (AMD EPYC, Intel Xeon).", "r²SCAN+rVV10 single point on a slab, with a search for lower electronic states, 2 runs (84 to 97 atoms): 130 to 189 s each on 16 vCPUs (AMD EPYC).", "optB88-vdW single point on a slab, with a search for lower electronic states, 2 runs (84 to 97 atoms): 37 to 73 s each on 16 vCPUs (AMD EPYC, Intel Xeon).", "RPBE single point on a slab, with a search for lower electronic states, 2 runs (84 to 97 atoms): 38 to 44 s each on 16 vCPUs (AMD EPYC, Intel Xeon).", "rev-vdW-DF2 force constants of an adsorbate by finite differences in the DFT code, 3 runs (97 atoms): 350 to 483 s each on 16 vCPUs (AMD EPYC, Intel Xeon)."]}